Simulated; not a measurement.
{"formula": "Y3Ni2", "space_group": "R-3", "property": "electric field gradients and quadrupole couplings", "method": {"name": "r²SCAN", "program": "our DFT code", "known_error": "In our tests on 74 crystals, 83 quadrupole couplings of various elements lay typically 10% from the measured ones, and within 25% four times in five, though small ones can be far off."}, "notes": ["The gradients are for atoms at rest. Vzz is the tensor's principal value of largest size. A coupling is the size of eQVzz/h, for the isotope's tabulated quadrupole moment Q (Stone, IAEA, INDC(NDS)-0833, 2021). A site's number counts its element's sites in the structure's order.", "The gradient at Ni is less sure than the known error says. In our repeats of gradients over 0.3 × 10²¹ V/m² that passed our other checks, our DFT code's and VASP's sizes differed by over a quarter at 17 of 48 sites of Ni and 12 of 44 of Ir, against 4% of all others."], "caution": "Some of these results are doubtful; see the notes after them.", "structure": {"cell": {"a": 8.618, "c": 15.77}, "sites": [["Y", "3a", 0, 0, 0], ["Y", "6c", 0, 0, 0.2085], ["Y", "18f", 0.0244, 0.2582, 0.593], ["Ni", "18f", 0.0229, 0.5989, 0.5614]], "relaxed_in": "r²SCAN", "starting_structure": "a guess, made by putting other elements into a known structure and scaling its cell"}, "values": {"sites": {"Y1": {"Vzz_1e21_V_per_m2": 1.85, "asymmetry": 0.0}, "Y2": {"Vzz_1e21_V_per_m2": 2.45, "asymmetry": 0.0}, "Y3": {"Vzz_1e21_V_per_m2": -2.17, "asymmetry": 0.53}, "Ni": {"Vzz_1e21_V_per_m2": -4.04, "asymmetry": 0.7, "Vzz_axis": "at 28° to its shortest bond (to Ni)", "isotope": "61Ni", "quadrupole_coupling_size_MHz": 15.8, "highest_NQR_line_MHz": 8.54}}}, "ground_state": {"method": "r²SCAN", "program": "our DFT code", "energy_above_hull_meV_per_atom": 29, "magnetic_order": "none"}, "notes_on_the_results": {"notes": ["By Löwdin's projections, Ni's d orbitals hold 8.90 electrons, and dxy + dx²−y² − (dxz + dyz)/2 − dz² is +0.01, with z along the axis of Vzz. These counts move charge from anions to cations, so they compare only between sites with like neighbours, and to about 0.03 electron. A positive imbalance makes Vzz more positive, but uneven p orbitals, which aren't counted, often outweigh it.", "At Y1, Y2 and Y3, a coarser mesh of k-points may change the gradient by up to a quarter, or by 0.04 × 10²¹ V/m² where it is small.", "The remaining notes are on the crystal's structure and ground state.", "Another structure of this formula, a measured one (COD 2106470) in space group P4_12_12, lies 27 meV per atom below the crystal."]}, "run_times": {"this_property": ["Our DFT code, r²SCAN single point with electric field gradients, 2 runs (15 atoms): 13 s (7×7×7 k-mesh) and 44 s (640 k-points) on 16 vCPUs.", "Our DFT code, r²SCAN single point (15 atoms, 7×7×7 k-mesh): 34 s on 16 vCPUs (Intel Xeon).", "Together these used 24 vCPU-minutes."]}}